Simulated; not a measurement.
{"formula": "TlPuTeO6", "space_group": "Ima2", "property": "electric field gradients and quadrupole couplings", "method": {"name": "r²SCAN+U (U = 1 eV on Pu)", "program": "dft", "known_error": "In our tests on 74 crystals, none a known magnet or with a U, 83 quadrupole couplings lay typically 10% from the measured ones, but small ones can be far off, and in four salts with nearly degenerate d orbitals Fe's Mössbauer splittings were mostly 1.6 to 3 times too large."}, "notes": ["The gradients are for atoms at rest. Vzz is the tensor's principal value of largest size. A coupling is the size of eQVzz/h, for the isotope's tabulated quadrupole moment Q (Stone, IAEA, INDC(NDS)-0833, 2021). A site's number counts its element's sites in the structure's order.", "Spin–orbit coupling is left out, which can move the gradients at and beside Tl, Pu and Te. In our tests it moved some heavy elements' by next to nothing, and Bi's in Bi₂Se₃ by over half.", "We haven't compared a gradient at Tl with measurement, so the known error doesn't cover it.", "The remaining notes are on the crystal's structure and ground state.", "r²SCAN+U can choose the wrong magnetic order, or give one to a crystal that really has none."], "caution": "The crystal's structure or ground state is in some doubt; see the notes after the results.", "values": {"sites": {"Tl": {"Vzz_1e21_V_per_m2": 8.89, "asymmetry": 0.33}, "Pu": {"Vzz_1e21_V_per_m2": null}, "Te": {"Vzz_1e21_V_per_m2": 13.3, "asymmetry": 0.17}, "O1": {"Vzz_1e21_V_per_m2": 13.8, "asymmetry": 0.55, "Vzz_axis": "along a", "isotope": "17O", "quadrupole_coupling_size_MHz": 8.55, "highest_NQR_line_MHz": 2.44}, "O2": {"Vzz_1e21_V_per_m2": 5.6, "asymmetry": 0.49, "Vzz_axis": "along c", "isotope": "17O", "quadrupole_coupling_size_MHz": 3.46, "highest_NQR_line_MHz": 0.996}, "O3": {"Vzz_1e21_V_per_m2": 12.1, "asymmetry": 0.32, "Vzz_axis": "towards a neighbouring Te", "isotope": "17O", "quadrupole_coupling_size_MHz": 7.5, "highest_NQR_line_MHz": 2.21}, "O4": {"Vzz_1e21_V_per_m2": 11.5, "asymmetry": 0.42, "Vzz_axis": "towards a neighbouring Te", "isotope": "17O", "quadrupole_coupling_size_MHz": 7.13, "highest_NQR_line_MHz": 2.07}}}, "structure": {"cell": {"a": 7.384, "b": 10.763, "c": 7.777}, "sites": [["Tl", "4b", 0.25, 0.1581, 0], ["Pu", "4b", 0.25, 0.7477, 0.1429], ["Te", "4a", 0, 0, 0.3909], ["O", "4b", 0.25, 0.06, 0.3827], ["O", "4b", 0.25, 0.683, 0.394], ["O", "8c", 0.0429, 0.6209, 0.0641], ["O", "8c", 0.0444, 0.6187, 0.7117]], "relaxed_in": "r²SCAN+U (U = 1 eV on Pu)", "starting_structure": "a calculated one from the Alexandria database"}, "ground_state": {"method": "r²SCAN+U", "program": "dft", "energy_above_hull_meV_per_atom": 96, "magnetic_order": "antiferromagnetic"}, "notes_on_the_results": {"notes": ["In 10²¹ V/m², Vzz comes out as −23.1 (asymmetry 0.35) at Pu. That isn't given as a value, since the f shell may be partly filled, and this calculation can't be relied on for which of its orbitals are filled.", "By Löwdin's projections, O1's p orbital along the axis of Vzz holds 1.45 electrons, and the two across it 1.81 each on average; O3's p orbital along the axis of Vzz holds 1.44 electrons, and the two across it 1.75 each on average; O4's p orbital along the axis of Vzz holds 1.45 electrons, and the two across it 1.74 each on average. These counts move charge from anions to cations, so they compare only between sites with like neighbours, and to about 0.03 electron. In our tests such counts followed large changes of a gradient, but not always those of about 10%.", "The gradients are those of the magnetic state, whose order, uneven filling of the orbitals or slight distortion can give a site a gradient or an asymmetry that the structure's symmetry forbids. Where it makes a site's atoms differ, the largest is given. Vzz runs from +12.5 to +13.3 at Te. An NQR line leaves out the hyperfine field of that order, which would split it.", "The remaining notes are on the crystal's structure and ground state.", "The crystal's relaxation began in space group Imma with 18 atoms in the primitive cell, and didn't keep that symmetry.", "The ground state's moments on plutonium are the spins alone, without the orbital moments that spin–orbit coupling brings. The real moments on plutonium, and their order, may be quite different, or they may vanish.", "The pattern of the opposed spins is in doubt, since the order that was lowest in rougher runs seems to lack a change of structure by which the ground state gained.", "The electrons with a U may settle in several states, and this is the lowest that a search found in this cell. An order of f orbitals can distort a crystal far more here than it really does."]}, "run_times": {"this_property": ["r²SCAN+U single point with electric field gradients (36 atoms, 120 k-points, spin-polarised): 12 min on 16 vCPUs (Intel Xeon).", "r²SCAN+U single point (36 atoms, 120 k-points, spin-polarised): 15 min on 16 vCPUs (Intel Xeon).", "Together these used 7.4 vCPU-hours."]}}